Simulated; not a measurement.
{"formula": "Y6PdZn5", "space_group": "Immm", "property": "surface energy and work function", "of": {"face": "(0 1 1)", "terminations": ["Y, with Zn at 0.56 Å and Y at 1.12 Å beneath it as cut", "Zn, with Y at 0.55 Å and Zn at 1.02 Å beneath it as cut"]}, "method": {"name": "r²SCAN on a slab", "program": "dft", "known_error": "In our r²SCAN tests, work functions were 0.2 eV too low on average and up to 0.7 (37 faces of 16 crystals), and five elements' mean surface energies within 21% of measurement; compounds' are untested."}, "notes": ["The surface stress is rough: in our test on one face of a metal, it went from 0.8 to 1.9 N/m with the mesh and the thickness.", "The cut breaks 26.3 Y–Zn (3.04 to 3.11 Å), 11.9 Y–Y (3.51 to 3.60 Å) and 2.4 Y–Pd (3.04 Å) bonds per nm², for the two new faces together.", "The slab's two sides differ, so its energy and stress are their means, and any pair of numbers is in the order of the terminations.", "The slab is bare and stoichiometric. A learned potential (PET-OMat) chose its cut and starting positions, from which r²SCAN relaxed it, with its middle held. A reconstruction may have been missed, and no other thickness was tried."], "structure": {"cell": {"a": 5.023, "b": 7.09, "c": 15.081}, "sites": [["Y", "4g", 0, 0.2461, 0], ["Y", "8l", 0, 0.2522, 0.3352], ["Pd", "2b", 0, 0.5, 0.5], ["Zn", "2c", 0.5, 0.5, 0], ["Zn", "4i", 0, 0, 0.1725], ["Zn", "4j", 0.5, 0, 0.3319]], "relaxed_in": "r²SCAN", "starting_structure": "a calculated one from the Alexandria database", "slab": {"atoms": 24, "thickness_A": 12.8, "surface_cell": {"a": 5.02, "b": 8.7, "gamma": 73.2}}}, "values": {"mean_surface_energy_J_per_m2": 1.36, "work_function_eV": [3.11, 3.56], "mean_tensile_surface_stress_averaged_over_directions_N_per_m": 1.0, "outer_atoms_move_out_from_slab_middle_A": [{"Y": -0.16}, {"Zn": -0.19}]}, "ground_state": {"method": "r²SCAN", "program": "dft", "energy_above_hull_meV_per_atom": 2, "magnetic_order": "none"}, "notes_on_the_results": {"notes": ["Another cut of this face gives 1.34 J/m²."]}, "run_times": {"this_property": ["The learned potential PET-OMat, first guess at the structure, which DFT may not use (12 atoms): 6 s on 4 vCPUs (AMD EPYC).", "The learned potential PET-OMat, screening and relaxations of candidate slabs, 3 runs (at most 112 atoms): from 24 s (1 face) to 5.1 min (15 faces) on 16 vCPUs (AMD EPYC), summing to 6.6 min.", "r²SCAN relaxation in a fixed cell, 5 runs (cell with vacuum): from 33 s (24 atoms, 48 k-points, 5 steps) to 80 s (48 atoms, 24 k-points, 5 steps) on 16 vCPUs, summing to 4.9 min.", "r²SCAN single point, 9 runs: from 23 s (24 atoms, 88 k-points, cell with vacuum) to 94 s (24 atoms, 121 k-points, cell with vacuum) on 16 vCPUs, summing to 8.4 min.", "Together these used 5.3 vCPU-hours.", "These runs were for 5 cuts of its faces together."]}}